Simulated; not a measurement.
{"formula": "La2CrTaN5", "space_group": "P2_1", "property": "magnetic ground state among collinear orders", "method": {"name": "r²SCAN", "program": "dft", "known_error": "On insulators without a U in our tests, it told rightly whether a magnet has a net moment or is an antiferromagnet in 124 of 135, missed measured ordered moments by 0.4 μB on average, and gave an order to 9 of 22 that really have none. Its competing phases and elements may have used any of our builds. Put on one zero, their energies agreed within 0.13 meV per atom in nine of ten, but about one magnetic run in fifty ended in another state."}, "notes": ["The moments are spins alone, and a site's is that within a sphere whose radius is about 0.4 of its atom's shortest bond.", "A label such as N5 counts that element's sites, in the structure's order.", "The values with spin–orbit coupling rest on a further run, with no atom moved and the spins started along c. All the others leave it out."], "caution": "Some of these results are doubtful; see the notes after them.", "values": {"magnetic_order": "antiferromagnetic", "kind_of_order_is_decided_in_this_method": true, "net_moment_μB_per_formula_unit": 0.0, "site_moments_μB": {"Cr": [1.24, -1.24], "N5": [0.04, -0.04]}, "with_spin_orbit": {"sizes_of_spin_moments_μB": {"Cr": 1.24}}, "without_it_on_the_same_k_points": {"sizes_of_spin_moments_μB": {"Cr": 1.24}}, "list_of_orders": [{"order": "parallel spins", "energy_meV_per_magnetic_atom": 0}, {"order": "spins opposed in none of the Cr–Cr pairs at 3.31 Å, all at 5.40 Å and none at 7.38 Å", "energy_meV_per_magnetic_atom": 1.3}, {"order": "spins opposed in none of the Cr–Cr pairs at 3.31 Å, half at 5.40 Å and none at 7.38 Å", "energy_meV_per_magnetic_atom": 1.4}, {"order": "spins opposed in none of the Cr–Cr pairs at 3.31 Å, none at 5.40 Å and all at 7.38 Å", "energy_meV_per_magnetic_atom": 2.9}, {"order": "the ground state's order (spins opposed in all of the Cr–Cr pairs at 3.31 Å, all at 5.40 Å and half at 7.38 Å)", "energy_meV_per_magnetic_atom": 41}]}, "structure": {"cell": {"a": 3.346, "b": 10.449, "c": 7.27, "beta": 103.06}, "sites": [["La", "2a", 0.1119, 0, 0.2292], ["La", "2a", 0.1168, 0.6331, 0.268], ["Cr", "2a", 0.4426, 0.7608, 0.9051], ["Ta", "2a", 0.2585, 0.3357, 0.4133], ["N", "2a", 0.0532, 0.3385, 0.0907], ["N", "2a", 0.3101, 0.9685, 0.5836], ["N", "2a", 0.3324, 0.7024, 0.6422], ["N", "2a", 0.3598, 0.3184, 0.6844], ["N", "2a", 0.4894, 0.6068, 0.0022]], "relaxed_in": "r²SCAN", "starting_structure": "a calculated one from the Alexandria database"}, "ground_state": {"method": "r²SCAN", "program": "dft", "energy_above_hull_meV_per_atom": 96}, "notes_on_the_results": {"notes": ["By their coarse meshes of k-points, the list's energies can be several meV off.", "The crystal's relaxation began in space group Cmc2_1 with 18 atoms in the primitive cell, and didn't keep that symmetry.", "Spins are opposed in all of the Cr–Cr pairs at 3.35 Å.", "This is the lowest state found from 17 collinear starts. The list's distances and energies, per Cr, are from rougher runs with fewer k-points, on the structure relaxed from parallel spins. With the two compared states relaxed and with the full k-points, this state lies 22 meV per Cr below parallel spins. The list leaves out further states, from +4.8 up.", "This order ends lower than in the list, after a relaxation that strains the crystal by up to 1.5% and shifts atoms by up to 0.17 Å.", "Calculated moments can open a gap as narrow as this crystal's in one that is really a metal, as r²SCAN's do in TaSe₂, though a real gap may also be wider."]}}